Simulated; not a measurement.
{"formula": "Ag5IO6", "space_group": "R-3c", "property": "the gap in a hybrid whose exact exchange follows the crystal's screening at every distance", "method": {"name": "a range-separated dielectric-dependent hybrid, starting from the crystal as relaxed in r²SCAN", "program": "dft", "run_in": "DD-RSH-CAM with spin–orbit coupling", "in_general": "DD-RSH-CAM (Chen et al., 2018, Phys. Rev. Materials 2, 073803) has full exact exchange at short range, and at long range a share 1/ε∞, by r²SCAN. Elements beyond Ni bring spin–orbit coupling, except beside some lanthanides. Zero-point motion is omitted. On 37 semiconductors without O or Cu, at measured cells, its mean error was 0.16 eV, and plain HSE06's 0.22. Many oxides' gaps are 0.5 to 1 eV too wide. The DFT code gives the permittivity, the screening and the levels. Our own scripts fit the range, and find the band edges, taking levels between the k-mesh's points from a like hybrid of shorter range."}, "notes": ["The DFT code calculated the crystal as relaxed in r²SCAN, with no atom moved, and made its orbitals self-consistent in the dielectric-dependent hybrid DD-RSH-CAM. Here its share of exact exchange falls from 100% at short range to 15.6% at long range, and the rest is PBE's. The share is half way down when two electrons are 0.34 Å apart."], "structure": {"cell": {"a": 5.9, "c": 32.557}, "sites": [["Ag", "12c", 0, 0, 0.1486], ["Ag", "18e", 0.2962, 0, 0.25], ["I", "6b", 0, 0, 0], ["O", "36f", 0.051, 0.2873, 0.4666]], "relaxed_in": "r²SCAN", "starting_structure": "a measured one from the Crystallography Open Database"}, "values": {"band_gap_by_DD-RSH-CAM_in_eV": 1.61, "excess_of_the_least_direct_gap_over_the_band_gap_by_DD-RSH-CAM_in_eV": 0.1, "electronic_permittivity_by_r²SCAN": 6.42, "inverse_range_of_the_screening_in_Å⁻¹": 1.41}, "notes_on_the_results": {"notes": ["The share at long range is the inverse of the electronic permittivity, which by perturbation theory in r²SCAN is 6.42, the mean of the principal values 6.30, 6.48 and 6.48.", "The inverse range, μ = 1.41 Å⁻¹, is fitted to the screening, as calculated at 1340 wavevectors in the random-phase approximation on r²SCAN's bands.", "Band gap in DD-RSH-CAM, with spin–orbit coupling: 1.61 eV, indirect, from the zone-boundary point k = (0, 0.5, 1) to Γ. The least direct gap is 1.70 eV, at Γ. Without the coupling the band gap is 1.62 eV. The change that the coupling makes was found on a coarser k-mesh. Here k is in the reciprocal axes of the conventional cell."]}, "run_times": {"this_calculation": ["r²SCAN DFPT permittivity and Born charges with their ground state (24 atoms, 196 k-points, further k-points of its own for the field's response): 3.5 min on 16 vCPUs (AMD EPYC).", "RPA@r²SCAN dielectric matrix at one q-point with its ground state (24 atoms, 4 k-points, 1,365 empty bands, 150 eV screening cutoff): 2.4 min on 16 vCPUs (Intel Xeon).", "DD-RSH-CAM single point, 2 runs (24 atoms): 32 s (25 k-points) and 76 s (49 k-points) on 16 vCPUs (AMD EPYC).", "DD-RSH-CAM's screened stand-in single point with band energies, 2 runs (24 atoms, bands at 4 k-points): 85 s (25 k-points) and 3.4 min (49 k-points) on 16 vCPUs.", "r²SCAN+SOC single point with band energies (24 atoms, 49 k-points, with a search for the band edges over many further k-points): 42 s on 16 vCPUs (AMD EPYC).", "DD-RSH-CAM+SOC single point (24 atoms, 25 k-points): 3.1 min on 32 vCPUs (AMD EPYC).", "DD-RSH-CAM's screened stand-in+SOC single point with band energies (24 atoms, 25 k-points, bands at 2 k-points): 6.5 min on 16 vCPUs (AMD EPYC).", "Together these used 6.9 vCPU-hours."]}}